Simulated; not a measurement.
{"formula": "Nb2V3Ni", "space_group": "P6_3/mmc", "property": "optical response and colour of a metal", "method": {"name": "r²SCAN", "program": "our DFT code", "known_error": "In our tests on 21 metals, its reflectance near 633 nm missed the measured one by 4 percentage points in the median, but by 19 to 28 in copper, TiN and AuAl₂, and in an earlier test by 38 in VN."}, "notes": ["The spectrum is that of independent particles, without local fields or spin–orbit coupling. The free electrons' damping isn't calculated, but taken as 0.1 eV. The transitions between bands are smeared by 0.1 eV, and their lifetimes, which would smooth peaks and dips, are left out.", "A reflectance is a flat surface's at normal incidence, and the colour is that of its mirror reflection in daylight. They and ε are means over polarisations. The film is free-standing and has that mean ε, and the sunlight is AM1.5G. The sphere is far smaller than the wavelength, and a value for a range is a mean over photon energy.", "The lowest plasmon is taken as the first energy at which ε₁ rises through zero with an ε₂ under 2, or under 5 if that zero is sharp. The strongest peak of energy loss can lie far higher. Over 8 eV ε₁ often grazes zero, so the plasmon can be many eV wide, and another zero could have counted. Its energy hasn't been tested against measurement."], "structure": {"cell": {"a": 4.93, "c": 8.249}, "sites": [["Nb", "4f", "1/3", "2/3", 0.0583], ["V", "6h", 0.8297, 0.6594, 0.25], ["Ni", "2a", 0, 0, 0]], "relaxed_in": "r²SCAN", "starting_structure": "a guess, made by putting other elements into another crystal's structure, and relaxing or resizing it with learned potentials"}, "values": {"unscreened_plasma_energy_of_free_electrons_eV": 3.27, "least_unscreened_plasma_energy_over_polarisations_eV": 3.06, "polarisation_of_plasmon_and_onset": "along c", "lowest_plasmon_eV": 9.81, "interband_onset_eV": null, "reflectance_percent": {"450 nm": 57, "550 nm": 61, "633 nm": 60, "650 nm": 59}, "permittivity_at_633_nm": {"ε1": 1.1, "ε2": 31}, "interband_ε2": {"0.5 eV": 92, "0.75 eV": 71, "1 eV": 57, "1.25 eV": 38, "1.5 eV": 37, "2 eV": 30, "3 eV": 19, "5 eV": 12}, "colour_CIELAB": {"L*": 82, "a*": -2, "b*": 3, "C*": 4}, "sunlight_absorbed_by_an_opaque_piece_percent": 37, "daylight_through_a_10_nm_film_percent": 14, "width_of_hyperbolic_range_eV": 0.0, "absorption_of_a_small_sphere_in_water_um2_per_um3": {"400 to 700 nm": 11, "700 to 1350 nm": 3.7}, "mean_interband_ε2_from_800_to_2500_nm": 55}, "ground_state": {"method": "r²SCAN", "program": "our DFT code", "energy_above_hull_meV_per_atom": 23, "magnetic_order": "none"}, "repeats": [{"of": "a metal's optical spectrum", "report": ["Where the record gives no value, any figure that this repeat has for it isn't a value either.", "Optical spectrum by independent particles, in VASP with r²SCAN, on the structure that r²SCAN relaxed in our DFT code, without local fields or spin–orbit coupling. It takes from our DFT code what the highest bands add to ε₁. The free electrons' damping isn't calculated, but taken as 0.1 eV. VASP smears the transitions by 0.25 eV, against 0.1 in our DFT code, so more of the lowest ones' absorption can show at 0.5 eV.", "The free electrons' plasma energy is 3.18 eV (3.0 across c and 3.6 along c). The plasmon is given for light polarised along c, where the crystal conducts best. That polarisation's ε₁ first rises through zero at 0.85 eV, but with an ε₂ of 51 that is too damped to count as a plasmon. The lowest zero that is sharp, or has little loss, is the plasmon at 9.78 eV.", "The transitions between bands give a mean ε₂ of 112 at 0.5 eV, 55 at 1 eV, 30 at 2 eV, 19 at 3 eV and 12 at 5 eV. For light polarised along c, their ε₂ is already over 1 at 0.3 eV, the lowest energy that is looked at, so no onset is given. A clear window, in which it stays under 1 just above the plasmon, is looked for only where the plasmon lies under 5 eV.", "At 633 nm (1.96 eV) the mean ε is 0.25 + 30i, which carries no surface plasmon at this wavelength, so that the quality −ε₁/ε₂ counts as 0, and a flat surface reflects 60%, as a mean over polarisations. By axis, ε is −0.65 + 32i across c and 2.1 + 27i along c. By axis it reflects 61% across c and 58% along c, a contrast of 4 points by the unrounded values.", "It reflects 57% at 450 nm, 60% at 550 nm and 60% at 650 nm. In daylight that is a lightness L* of 82, with a* = −1 (red is positive and green negative) and b* = 2 (yellow is positive and blue negative), for a chroma of 3.", "An opaque piece absorbs 37% of sunlight (AM1.5G), and a free film 10 nm thick, with its ε averaged over directions, would pass 15% of daylight.", "A sphere of it in water, far smaller than the wavelength, has a cross-section for absorption, in μm² for each μm³, of 11 from 400 to 700 nm and 3.6 from 700 to 1350 nm, as means over photon energy. It has no strong, clear peak between 0.5 and 5 eV, but rises to 35 by 5 eV. The sphere's plasmon needs ε₁ near −3.5 and a small ε₂.", "From 800 to 2500 nm the transitions between bands give a mean ε₂ of 59. Within that range their ε₂ is 112 at 0.5 eV, 71 at 0.75 eV, 55 at 1 eV, 42 at 1.25 eV and 37 at 1.5 eV.", "From 0.86 eV to 2.37 eV, ε₁ is negative for one polarisation and positive for another, and that is the widest of several such stretches. But to count as hyperbolic it has to be larger in size than ε₂ in both, and no such range is 0.05 eV wide. Within that stretch it comes nearest at 2.19 eV, where ε is −2.3 + 30i across c and 2.1 + 28i along c.", "These values are from the mean of the spectra on several k-meshes, whose plasma energies are 3.1, 3.2 and 3.2 eV."]}], "notes_on_the_results": {"notes": ["The free electrons' plasma energy is 3.27 eV (3.1 across c and 3.6 along c). The plasmon is given for light polarised along c, where the crystal conducts best. That polarisation's ε₁ first rises through zero at 0.82 eV, but with an ε₂ of 52 that is too damped to count as a plasmon. The lowest zero that is sharp, or has little loss, is the plasmon at 9.81 eV.", "For light polarised along c, the ε₂ of the transitions between bands is already over 1 at 0.3 eV, the lowest energy that is looked at, so no onset is given. A clear window, in which it stays under 1 just above the plasmon, is looked for only where the plasmon lies under 5 eV.", "At 633 nm, depending on the polarisation, it reflects 61% across c and 57% along c, a contrast of 4 points.", "The absorption of a small sphere of it in water has no strong, clear peak between 0.5 and 5 eV, but rises to 35 μm² per μm³ by 5 eV. The sphere's plasmon needs ε₁ near −3.5 and a small ε₂.", "From 2.00 eV to 2.37 eV, ε₁ is negative for one polarisation and positive for another, and that is the widest of several such stretches. But to count as hyperbolic it has to be larger in size than ε₂ in both, and no such range is 0.05 eV wide. Within that stretch it comes nearest at 2.24 eV, where ε is −2.9 + 31i across c and 2.8 + 28i along c."]}, "run_times": {"this_property": ["Our DFT code, r²SCAN single point with independent-particle optics (12 atoms, 486 k-points, 198 bands, k·p interpolation between the k-points): 2.3 min on 4 vCPUs (AMD EPYC)."]}}